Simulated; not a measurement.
{"formula": "Ag2GaSe3", "space_group": "Cc", "property": "Bader charges", "method": {"name": "r²SCAN+rVV10, with Bader's analysis of the density", "program": "our DFT code", "known_error": "In our tests on over 100 crystals, our DFT code's and VASP's mean charges of an element differed by 0.01 e in the median, and by about 0.3 e at most, in perchlorates, where our DFT code's match a calculation with all the electrons."}, "notes": ["Sites are numbered by element in the order of the structure's list, and are given only where an element's atoms differ by 0.05 e or more.", "A Bader charge is not an oxidation state: in a salt it's usually smaller, and in an alloy it also counts how the atoms share the space.", "Our own script averages the atoms' charges, and gives any maximum of the density on a bond between two like atoms of a non-metal or metalloid to those atoms.", "Electrons between the atoms, as in an electride, count as an atom's unless the density has a maximum there."], "values": {"mean_charges_e": {"Ag": 0.36, "Ga": 1.06, "Se": -0.59}, "charges_of_unlike_sites_e": {"Se1": -0.55, "Se2": -0.56, "Se3": -0.67}, "mean_basin_volumes_Å3": {"Ag": 22.5, "Ga": 14.7, "Se": 29.6}}, "structure": {"cell": {"a": 7.084, "b": 12.651, "c": 6.962, "beta": 107.54}, "sites": [["Ag", "4a", -0.0056, 0.0886, -0.0032], ["Ag", "4a", 0, 0.2545, 0.5], ["Ga", "4a", 0.0125, 0.4206, 0.0111], ["Se", "4a", 0.3653, 0.4171, 0.1116], ["Se", "4a", 0.3824, 0.2365, 0.6136], ["Se", "4a", 0.3848, 0.0741, 0.1435]], "relaxed_in": "r²SCAN+rVV10", "starting_structure": "a calculated one from the Open Quantum Materials Database"}, "ground_state": {"method": "r²SCAN+rVV10", "program": "our DFT code", "energy_above_hull_meV_per_atom": 70, "magnetic_order": "none"}, "run_times": {"this_property": ["Our DFT code, r²SCAN+rVV10 single point with Bader charges (12 atoms, 288 k-points): 35 s on 16 vCPUs (AMD EPYC)."]}}